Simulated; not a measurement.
{"formula": "MnGaIO6", "space_group": "P-31c", "property": "effective masses", "method": {"name": "r²SCAN without spin–orbit coupling or phonons, as the bare bands' conductivity masses, averaged over each edge's carriers at 300 K", "program": "The DFT code and BoltzTraP2 26.3.1", "known_error": "We have no test on magnets or on bands as narrow as its holes', whose masses depend strongly on the functional, and whose real carriers often hop as small polarons."}, "notes": ["A carrier's mass is the harmonic mean over directions.", "The distance to the next band is the least at one k-point, among the states within 0.1 eV of the edge.", "The moments are held in their order, which a real crystal may have lost at 300 K. Another order, even of nearly the same energy, can halve or double a heavy mass.", "The remaining notes are on the crystal's structure and ground state.", "r²SCAN can choose the wrong magnetic order, or give one to a crystal that really has none."], "caution": "Some of these results are doubtful; see the notes after them.", "structure": {"cell": {"a": 5.051, "c": 9.275}, "sites": [["Mn", "2b", 0, 0, 0], ["Ga", "2c", "1/3", "2/3", 0.25], ["I", "2d", "2/3", "1/3", 0.25], ["O", "12i", 0.0136, 0.3662, 0.6365]], "relaxed_in": "r²SCAN", "starting_structure": "a calculated one from the Alexandria database"}, "values": {"electron_mass_mₑ": 0.44, "electron_masses_by_direction_mₑ": {"in the ab plane": 0.42, "along c": 0.51}, "electron_density_of_states_mass_mₑ": 0.43, "effective_density_of_conduction_states_at_300_K_per_cm3": 7.2e+18, "conduction_bottom_at": "Γ", "distance_to_the_next_conduction_band_of_its_spin_eV": 0.91, "hole_mass_mₑ": 20, "hole_masses_by_direction_mₑ": {"in the ab plane": 15, "along c": 48}, "hole_density_of_states_mass_mₑ": 24, "effective_density_of_valence_states_at_300_K_per_cm3": 2.9e+21, "valence_top_at": "Γ", "distance_to_the_next_valence_band_of_its_spin_eV": 0.0}, "ground_state": {"method": "r²SCAN", "program": "dft", "energy_above_hull_meV_per_atom": 160, "magnetic_order": "antiferromagnetic"}, "notes_on_the_results": {"notes": ["Two bands of one spin meet at the valence top, to within 5 meV.", "The gap of these bands, 1.37 eV, is well under HSE06's, 2.91, so their edges may be other states than the real ones, or have other shapes.", "The remaining notes are on the crystal's structure and ground state.", "Without a U, the gap in r²SCAN of a compound with moments on an open d shell can be several times too narrow."]}, "run_times": {"this_property": ["r²SCAN single point with band energies, 5 runs (18 atoms, 256 k-points, spin-polarised): from 15 s (bands at 56 k-points) to 49 s (bands at 320 k-points) on 16 vCPUs (Intel Xeon), summing to 2.8 min.", "BoltzTraP2, band interpolation and Boltzmann transport (18 atoms, 6 bands, 291 irreducible k-points): 10 s on 4 vCPUs (AMD EPYC).", "Together these used 45 vCPU-minutes."]}}